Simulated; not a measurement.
{"formula": "Nb2P4O15", "space_group": "P2_1", "property": "point defect", "of": {"defect": "interstitial H"}, "method": {"name": "r²SCAN supercell at one k-point, searched from several starting structures in PBEsol, corrected for its size, and set against HSE06's band edges", "program": "VASP 6.6.1, with our DFT code for the band edges and the permittivity, and pydefect 0.10.1 for the correction"}, "notes": ["Charges from +1 to −1 were calculated, in a supercell of 84 atoms whose images lie 10.7 Å apart. There, at one mean-value k-point, away from Γ, VASP relaxed eleven defect structures with PBEsol, and then, with r²SCAN, the best at each charge that the defect held. A relaxation stops, often at its first step in the second functional, once it is predicted to gain under 4 meV more in the first or 8 meV in the second, and that gain is counted. One that runs out of steps may have up to 50 meV left. The size correction (after Kumagai and Oba) uses a static permittivity of 6.6 to 8.3 by axis.", "Only its likeliest places were calculated, so a lower one may have been missed. Only the nearest neighbours are listed, so longer bonds may be left out. In such a compound of Nb, HSE06's gap may be too wide as well as too narrow, and the levels' depths err with it. The edges' error also passes into the formation energies of charged states, and of those with a shallow or localised carrier.", "The remaining notes are on the crystal's structure and ground state.", "In a wide-gap oxide of Ti, V, Nb, Ta, Mo or W, the gap in r²SCAN is typically 0 to 15% below the measured edge of absorption, by our tests."], "structure": {"cell": {"a": 8.435, "b": 6.649, "c": 10.951, "beta": 105.79}, "sites": [["Nb", "2a", 0.1961, 0, 0.4017], ["Nb", "2a", 0.2158, 0.9766, 0.8975], ["P", "2a", 0.1732, 0.6731, 0.1432], ["P", "2a", 0.1901, 0.2971, 0.6577], ["P", "2a", 0.413, 0.6149, 0.6113], ["P", "2a", 0.4163, 0.3512, 0.1456], ["O", "2a", 0.0153, 0.5566, 0.094], ["O", "2a", 0.0355, 0.4152, 0.5983], ["O", "2a", 0.1606, 0.2149, 0.3159], ["O", "2a", 0.1707, 0.809, 0.7769], ["O", "2a", 0.1735, 0.809, 0.2534], ["O", "2a", 0.1993, 0.2271, 0.7909], ["O", "2a", 0.2193, 0.1273, 0.5739], ["O", "2a", 0.2218, 0.7826, 0.0376], ["O", "2a", 0.2815, 0.7108, 0.5113], ["O", "2a", 0.3089, 0.1986, 0.0661], ["O", "2a", 0.319, 0.5193, 0.1975], ["O", "2a", 0.3451, 0.4425, 0.6823], ["O", "2a", 0.4463, 0.0215, 0.4294], ["O", "2a", 0.464, 0.957, 0.9143], ["O", "2a", 0.4818, 0.7692, 0.7213]], "relaxed_in": "r²SCAN", "starting_structure": "a calculated one from the Materials Project"}, "values": {"host_band_gap_eV": 5.34, "stable_charges": [1, 0], "transition_levels": [{"charges": "+1/0", "above_valence_band_eV": 4.35, "below_conduction_band_eV": 0.99}], "formation_energy_with_fermi_level_at_valence_band_top_eV": {"+1": -3.38, "0": 0.97, "-1": 6.4}, "formation_energy_with_fermi_level_in_mid_gap_eV": -0.71, "growth_for_these_energies": {"favours_the_defect": "most", "chemical_potentials_from_elements_at_0_K_eV": {"H": -0.72}, "in_equilibrium_with": ["the phases into which the crystal would decompose, in its place", "solid P₂O₅ from the Materials Project", "solid Nb₅O₂(PO₄)₇", "solid HPO₃ from our own calculations", "solid Nb₂(PO₄)₃ from the Materials Project"]}, "unpaired_electrons": {"+1": 0, "0": 1}, "capture_of_a_carrier": {"charge_before": 0, "captures": "hole", "zero_phonon_line_eV": 4.35, "relaxation_energy_eV": 0.59, "mean_phonon_energy_meV": 111, "huang_rhys_factor": 5.3, "classical_barrier_to_nonradiative_capture_eV": 6.05, "emission_peak_if_radiative_eV": 3.77, "emission_width_at_300_K_eV": 0.61}}, "ground_state": {"method": "r²SCAN", "program": "our DFT code", "energy_above_hull_meV_per_atom": 15, "magnetic_order": "none"}, "notes_on_the_results": {"notes": ["Aligned by the mean electrostatic potential, HSE06's valence-band top lies 0.81 eV below r²SCAN's, and its conduction-band bottom 0.46 eV above r²SCAN's, whose gap is 4.08 eV with the supercell's settings. Unless it is said below, a deep level stays put while those edges move, so its depth changes by that edge's shift.", "No negative state was found to be stable in the gap (though the crossing (0/−1) lies only 0.09 eV inside the conduction band).", "At a charge of +1, it has 2 O at 1.10 to 1.28 Å. At a charge of 0, with one unpaired electron and 78% of the atoms' spin on two Nb, it has 2 O at 1.11 to 1.27 Å.", "At a charge of −1 it or the atoms near it can rearrange, but the best such structure that was found misses being stable by 0.09 eV where it comes nearest: it has 1 P at 1.41 Å.", "These energies put the crystal 15 meV per atom above its competing phases of other formulas, which is within the functional's error, so it is taken as level with them, which narrows the chemical potentials' range or fixes them.", "At a charge of 0 the defect can capture a hole from the valence-band top, which frees 4.35 eV. The atoms then move, by 1.2 amu^½ Å in mass-weighted distance, and give 0.59 eV to phonons, so the emission peaks at 3.77 eV. Of that relaxation, 0.36 eV is the correction for the cell's size, mostly for the ions' polarisation beyond it. The motion and its forces are only those within the cell. By the forces that set off that motion, the phonons' mean energy is 111 meV, and so the Huang–Rhys factor is 5.3. That makes the band 0.60 eV wide at half its height in the cold, and 0.61 eV at 300 K. The two states' parabolas cross 6.0 eV up, which is the classical barrier to capture without light. Any error in HSE06's gap passes into these energies. Stiff modes rule the phonons' mean energy, so the Huang–Rhys factor is a lower bound. The hole is taken from its band's edge, though by this method it first traps itself in this crystal, by 1.08 eV, which would lower the zero-phonon line by as much. In our tests in GaN, this method's emission peaks were 0.15 to 0.9 eV too low.", "H₂ and O₂ are taken as no richer than at 1000 K and 1 bar, and all else is at 0 K. Steam and hydrogen's other gaseous compounds are counted only as solids at 0 K, so in a crystal that hydrogen reduces easily the true formation energy is higher. With the Fermi level less than 3.38 eV above the valence-band top its energy is below zero, so it would form until it had pushed the Fermi level back.", "The remaining notes are on the crystal's structure and ground state.", "The crystal's relaxation began in space group P1 with 42 atoms in the primitive cell, and ended within 0.03 Å of the higher symmetry of space group P2_1."], "on_the_method": {"known_error": "This sort of defect wasn't checked systematically, but donors' levels deeper than 0.1 eV were 0.4 eV from measured ones on average, and anion vacancies' 0.6 eV; formation energies were 0.5 eV off for Schottky and Frenkel pairs, nearly all in halides, and a like calculation of neutral oxygen vacancies was 0.8 eV off."}}, "run_times": {"this_property": ["Our DFT code, r²SCAN single point, 2 runs (42 atoms): 22 s (18 k-points) and 73 s (72 k-points) on 16 vCPUs (Intel Xeon).", "Our DFT code, HSE06 single point with band energies (42 atoms, 12 k-points, bands at 1 k-point): 7.6 min on 16 vCPUs (Intel Xeon).", "Our DFT code, r²SCAN single point with band energies (42 atoms, 45 k-points, bands at 4 k-points): 46 s on 16 vCPUs (Intel Xeon).", "Our DFT code, r²SCAN DFPT Γ-point phonons, permittivity and Born charges with their ground state (42 atoms, 18 k-points, further k-points of its own for the field's response): 4.5 min on 16 vCPUs (AMD EPYC).", "pydefect, finite-size charge corrections, 13 runs: 1 to 3 s each on 4 vCPUs (AMD EPYC), summing to 26 s.", "Its runs, timed or not, include those on the perfect crystal, and any on an element, but not those behind its hull of competing phases."]}}